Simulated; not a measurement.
{"formula": "AcFePuO6", "space_group": "P312", "property": "refractive index and optical absorption", "method": {"name": "r²SCAN+U by independent particles, moved to HSE06's gap, without excitons, local fields, phonons or spin–orbit coupling", "program": "dft", "known_error": "In our test on PbTe, whose gap spin–orbit coupling nearly closes, this method falsely made it a solar cell of 28% efficiency."}, "notes": ["Spin–orbit coupling, which is left out, splits a partly filled f shell, and may change the gap and this spectrum markedly.", "The onsets share the error of HSE06's gap. We have no test on such magnets, and in our tests on four magnetic dioxides of actinides HSE06 missed the measured gap by 0.3 eV on average.", "The remaining notes are on the crystal's structure and ground state.", "A partly filled 5f shell has several states in r²SCAN, and a calculation can end in one that is up to 0.1 eV per atom above the lowest, with another gap and another ranking of the magnetic orders.", "r²SCAN puts the filled 5f levels of plutonium too high and the empty ones too low, so the real gap may be much wider than r²SCAN's, as it was by 1.5 to 2 eV in our tests of three dioxides.", "The ground state's two gaps alone don't show whether spin–orbit coupling has inverted the bands.", "With spin–orbit coupling a gap in r²SCAN+U is usually too narrow, unless the bands are inverted, so it needn't be nearer the real one than the gap without.", "r²SCAN+U can choose the wrong magnetic order, or give one to a crystal that really has none."], "caution": "Some of these results are doubtful; see the notes after them.", "structure": {"cell": {"a": 5.389, "c": 5.405}, "sites": [["Fe", "1a", 0, 0, 0], ["Ac", "1d", "1/3", "2/3", 0.5], ["Pu", "1e", "2/3", "1/3", 0], ["O", "6l", 0.3297, 0.0344, 0.7907]], "relaxed_in": "r²SCAN+U (U = 2.5 eV on Fe)", "starting_structure": "a calculated one from the Alexandria database"}, "values": {"refractive_index_at_long_wavelengths": 2.13, "electronic_permittivity": 4.54, "refractive_index_at_589_nm": 2.23, "refractive_index_at_589_nm_by_polarisation": {"across c": 2.31, "along c": 2.07}, "birefringence_at_long_wavelengths": 0.175, "birefringence_at_589_nm": 0.24, "abbe_number": null, "onset_of_direct_absorption_at_1_per_μm_eV": 2.61, "onset_above_band_gap_eV": 0.03, "onset_of_direct_absorption_at_10_per_μm_eV": 3.4, "direct_absorption_at_589_nm_per_μm": 0, "efficiency_of_an_ideal_solar_cell_0.5_μm_thick_by_direct_absorption_percent": 7.6}, "ground_state": {"method": "r²SCAN+U", "program": "dft", "energy_above_hull_meV_per_atom": 53, "magnetic_order": "antiferromagnetic", "kind_of_order_is_decided_in_this_method": false}, "notes_on_the_results": {"notes": ["Spin–orbit coupling takes much of r²SCAN+U's gap, so this spectrum, which lacks it, may be far from the real one.", "Every transition is moved up by 1.72 eV, which makes the least direct gap 2.58 eV, as in HSE06. That is also its band gap.", "The transition across r²SCAN+U's least direct gap is forbidden or nearly so: its Kane energy 2|p|²/m is under 0.01 eV. No transition at that point up to 3.0 eV higher has a mean Kane energy of 1 eV.", "Some polarisation reaches 1 per μm at 2.60 eV, but from 2.94 to 3.19 eV none does, and only at 3.28 eV do they all. By axis, it is first reached at 2.60 eV across c and 3.28 eV along c. In between, the strongest absorption falls back to 0.00 per μm, at 3.06 eV.", "Up to 10 eV, the mean ε₂, smoothed by 0.1 eV, has 5 peaks, of which the lowest in energy and the most prominent are 0.54 at 2.7 eV, 2.6 at 3.6 eV, 5.1 at 6.2 eV and 3.1 at 9.0 eV.", "The mean index rises by 0.1477 from 656 to 486 nm, for an Abbe number of 8.4, which doesn't count, since the crystal absorbs at or near those wavelengths.", "Sunlight (AM1.5G) offers 5.3 mA/cm² above the band gap of 2.58 eV, of which a film 500 nm thick on a mirror, with no reflection at its front, absorbs 3.6. With only the radiative loss of a perfect absorber with that gap, a film's efficiency would be 7.6%. That is as uncertain as the absorption near the edge.", "The shift exceeds the gap that it corrects, so the strength of the absorption near the edge is uncertain. Where that absorption is strong, the index is uncertain too, even at long wavelengths. In a magnet one shift for all transitions is crude, and those within an ion's own shell, which colour many such crystals, are missing. With Pu, spin–orbit coupling could lower the edge by anything from almost nothing to about 1.2 eV, and no value from this spectrum is corrected for that. If p, d or f levels of Pu form a band edge, spin–orbit coupling mixes them, which can brighten a weak or forbidden transition, though not one that parity forbids, and can shrink the spread between polarisations. r²SCAN+U misplaces the f levels of Pu, so the transitions from or to them are unreliable.", "A weaker band lies below the main absorption, and the onset at 1 per μm may be either's.", "The remaining notes are on the crystal's structure and ground state.", "The ground state's moments on plutonium are the spins alone, without the orbital moments that spin–orbit coupling brings. The real moments on plutonium, and their order, may be quite different, or they may vanish.", "The magnetic order is undecided, since the lowest states are too close to rank with confidence.", "The gap depends on the order: in r²SCAN+U and on the same k-points, another state, with a net moment of 7.0 μB per formula unit, has a gap that is 0.11 eV narrower."]}, "run_times": {"this_property": ["HSE06 single point with band energies, 2 runs (18 atoms, 32 k-points, bands at 2 k-points, spin-polarised): 3.2 to 21 min each on 32 vCPUs (Intel Xeon).", "PBEsol+U single point, 2 runs (18 atoms, 12 k-points, spin-polarised): 12 to 23 s each on 4 vCPUs (Intel Xeon).", "PBEsol+U search for the lowest filling of the orbitals (18 atoms, 12 k-points, spin-polarised, light settings): 4.5 min on 4 vCPUs (Intel Xeon).", "r²SCAN+U single point with independent-particle optics, 2 runs (18 atoms, 196 k-points, spin-polarised): 29 s (1 k-point for the optics, 82 empty bands) and 24 min (115 empty bands, k·p interpolation between the k-points) on 16 vCPUs.", "Together these used 19 vCPU-hours."]}}